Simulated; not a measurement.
{"formula": "Bi4MnFe3O12", "space_group": "P1", "property": "band gap", "method": {"name": "HSE06, without phonons or spin–orbit coupling, but for the values that name the coupling", "program": "dft", "known_error": "In our tests on 44 magnetic insulators of 3d metals, HSE06 missed the measured gap, mostly an edge of absorption, by 0.7 eV on average, and was usually too wide."}, "notes": ["Whether the gap is direct is left open, since the calculated cell is nearly 2 copies of a smaller one, whose bands it folds together.", "Excitations within a partly filled d shell can absorb light far below this gap.", "That is with the moments along c, and is only an estimate, since a magnet's band edges may be other states in the two methods.", "The remaining notes are on the crystal's structure and ground state.", "r²SCAN+U can choose the wrong magnetic order, or give one to a crystal that really has none."], "values": {"band_gap_eV": 2.64, "gap_type": null, "least_direct_gap_eV": null, "band_gap_with_spin_orbit_eV": 2.63, "sizes_of_the_largest_moments_within_atomic_spheres_μB": {"Fe": 3.94, "Mn": 3.26, "O": 0.11}}, "structure": {"cell": {"a": 5.581, "b": 5.659, "c": 9.569, "alpha": 88.4, "beta": 73.52, "gamma": 60.9}, "sites": [["Bi", "1a", 0, 0, 0], ["Bi", "1a", -0.0013, 0.5124, 0.5019], ["Bi", "1a", 0.493, 0.2612, 0.7545], ["Bi", "1a", 0.5125, 0.7364, 0.2539], ["Mn", "1a", 0.8534, 0.0782, 0.3575], ["Fe", "1a", 0.3383, 0.323, 0.1134], ["Fe", "1a", 0.3346, 0.8403, 0.6125], ["Fe", "1a", 0.8312, 0.5876, 0.8629], ["O", "1a", 0.1218, 0.1301, 0.1957], ["O", "1a", 0.1501, -0.006, 0.4564], ["O", "1a", 0.1334, 0.6456, 0.7004], ["O", "1a", 0.1419, 0.1674, 0.7569], ["O", "1a", 0.144, 0.4839, 0.9661], ["O", "1a", 0.1613, 0.6285, 0.2645], ["O", "1a", 0.635, 0.4996, 0.4475], ["O", "1a", 0.6292, 0.6253, 0.7205], ["O", "1a", 0.6328, 0.9674, 0.9528], ["O", "1a", 0.6514, 0.0895, 0.2212], ["O", "1a", 0.6609, 0.9516, 0.5115], ["O", "1a", 0.6519, 0.4238, 0.0093]], "relaxed_in": "r²SCAN+U (U = 1.7 eV on Mn and 2.5 eV on Fe)", "starting_structure": "a calculated one from the Materials Project"}, "ground_state": {"method": "r²SCAN+U", "program": "dft", "energy_above_hull_meV_per_atom": 17, "band_gap_eV": 1.45, "band_gap_with_spin_orbit_eV": 1.43, "magnetic_order": "ferrimagnetic"}, "notes_on_the_results": {"notes": ["The gap with spin–orbit coupling is HSE06's, less the 0.01 eV that the coupling takes from the gap in r²SCAN+U on this structure."]}, "run_times": {"this_property": ["HSE06 single point with band energies (20 atoms, 32 k-points, bands at 2 k-points, spin-polarised): 1.7 min on 16 vCPUs (AMD EPYC)."]}}